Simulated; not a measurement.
{"formula": "Zr2ZnGa2", "space_group": "C2/m", "property": "Bader charges", "method": {"name": "r²SCAN, with Bader's analysis of the density", "program": "our DFT code", "known_error": "In our tests on over 100 crystals, our DFT code's and VASP's mean charges of an element differed by 0.01 e in the median, and by about 0.3 e at most, in perchlorates, where our DFT code's match a calculation with all the electrons."}, "notes": ["Sites are numbered by element in the order of the structure's list, and are given only where an element's atoms differ by 0.05 e or more.", "A Bader charge is not an oxidation state: in a salt it's usually smaller, and in an alloy it also counts how the atoms share the space.", "Our own script averages the atoms' charges, and gives any maximum of the density on a bond between two like atoms of a non-metal or metalloid to those atoms.", "Electrons between the atoms, as in an electride, count as an atom's unless the density has a maximum there."], "values": {"mean_charges_e": {"Zr": 1.34, "Zn": -0.6, "Ga": -1.04}, "charges_of_unlike_sites_e": {"Ga1": -0.76, "Ga2": -1.33}, "mean_basin_volumes_Å3": {"Zr": 16.4, "Zn": 16.7, "Ga": 20.2}}, "structure": {"cell": {"a": 10.218, "b": 4.014, "c": 9.817, "beta": 116.85}, "sites": [["Zr", "4i", 0.0051, 0, 0.1794], ["Zr", "4i", 0.1872, 0, 0.6035], ["Zn", "4i", 0.2868, 0, 0.1629], ["Ga", "4i", 0.3606, 0, 0.9359], ["Ga", "4i", 0.4675, 0, 0.6094]], "relaxed_in": "r²SCAN", "starting_structure": "a calculated one from the Alexandria database"}, "ground_state": {"method": "r²SCAN", "program": "our DFT code", "energy_above_hull_meV_per_atom": 21, "magnetic_order": "none"}, "run_times": {"this_property": ["Our DFT code, r²SCAN single point with Bader charges (10 atoms, 540 k-points): 15 s on 16 vCPUs (AMD EPYC)."]}}